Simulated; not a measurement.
{"formula": "Bi3(TeO6)(BO3)", "space_group": "P6_3", "property": "the gap in a hybrid that is tuned to an exact condition in this crystal", "method": {"name": "an optimally tuned hybrid, starting from the crystal as relaxed in r²SCAN", "program": "Our DFT code; Quantum ESPRESSO 7.5 and the patched development version 8.0dev_s227 for the tuning; Wannier90 4.0.3", "run_in": "an optimally tuned hybrid with spin–orbit coupling", "in_general": "It is a PBE-based variant of Wing et al.'s hybrid (arXiv:2012.03278). Exact exchange has a share 1/ε∞ at long range. At short range it is tuned until removing an electron from a valence Wannier function costs its level's depth. Elements beyond Ni bring spin–orbit coupling. On 16 simple solids' measured cells, ours missed measured gaps by 0.13 eV on average, 0.4 at worst, allowing for omitted zero-point motion. Quantum ESPRESSO gives the energies, Wannier90 the function, pydefect the images' term and our DFT code the bands. Our own scripts find the share and the function's level and spread, and take spin–orbit coupling and off-mesh edges from a simpler hybrid.", "caveats": ["With r²SCAN's permittivity in place of a hybrid's, this version's gaps lay 0.1 eV under the published method's on average in 16 solids, and 0.3 eV under at most."]}, "notes": ["The crystal as relaxed in r²SCAN was calculated, with no atom moved, in a hybrid based on PBE whose share of exact exchange changes smoothly with the distance between electrons, from one value to another, and is half-way at 1.3 Å. That distance, set by a range parameter of 0.2 per bohr, is held fixed. Quantum ESPRESSO and Wannier90 tuned the share, and our DFT code gave the bands.", "The share at short range was tuned on a Wannier function of the topmost isolated valence bands (26 per formula unit), the one whose mean level was highest in a first trial. Its centre is at O, and its spread is 0.93 Å².", "None of the solids behind this hybrid's stated error has an element beyond Ba, so its error here may be larger."], "structure": {"cell": {"a": 8.798, "c": 5.87}, "sites": [["Bi", "6c", 0.0491, 0.3466, 0], ["B", "2a", 0, 0, 0.1851], ["Te", "2b", "1/3", "2/3", 0.5275], ["O", "6c", 0.079, 0.1799, 0.6798], ["O", "6c", 0.1249, 0.5842, 0.7161], ["O", "6c", 0.2141, 0.7538, 0.3395]], "relaxed_in": "r²SCAN", "starting_structure": "a measured one from the Crystallography Open Database"}, "values": {"band_gap_by_the_optimally_tuned_hybrid_in_eV": 4.05, "excess_of_the_least_direct_gap_over_the_band_gap_by_the_optimally_tuned_hybrid_in_eV": 0.07, "tuned_share_of_exact_exchange_at_short_range_in_%": 22.8, "spread_of_the_Wannier_function_that_it's_tuned_on_in_Å²": 0.93}, "notes_on_the_results": {"notes": ["At long range the share is 21.1%, the inverse of the electronic permittivity, which by perturbation theory in r²SCAN is 4.75, the mean of the principal values 4.74, 4.74 and 4.75.", "In exact theory, taking an electron out of the highest filled level costs just that level's depth. A solid's bands are too spread out to show whether a hybrid obeys this, so it is asked of the function. In a cell of 56 atoms, with 0.47 eV added for the hole's periodic images, taking the electron out cost 0.04 eV more than the depth at a share of 22%, and 0.25 eV less than the depth at a share of 28%. A straight line through those gives the tuned share, 22.8%. An error of a tenth in the images' term would move that by 1.0 points.", "Band gap in the tuned hybrid, with spin–orbit coupling: 4.05 eV, indirect, from a point near k = (0, 0, 0.16) to Γ. At their nearest, the two edges' k-points lie 0.17 Å⁻¹ apart. The least direct gap is 4.12 eV, at a point near k = (0, 0, 0.1). Without the coupling the band gap is 4.49 eV. The change that the coupling makes was found on a coarser k-mesh. Here k is in the reciprocal axes of the conventional cell."]}, "run_times": {"this_calculation": ["Our DFT code, r²SCAN DFPT permittivity and Born charges with their ground state (28 atoms, 36 k-points, further k-points of its own for the field's response): 35 s on 16 vCPUs (AMD EPYC).", "pydefect, image-charge correction: 3 s on 4 vCPUs (AMD EPYC).", "Our DFT code, PBE-based global hybrid single point with band energies, 2 runs (28 atoms): 85 s (12 k-points, bands at 8 k-points) and 2.5 min (36 k-points, bands at 6 k-points) on 16 vCPUs (AMD EPYC).", "Our DFT code, range-separated hybrid single point, 2 runs (28 atoms): 23 s (12 k-points) and 74 s (36 k-points) on 16 vCPUs (AMD EPYC).", "Our DFT code, PBE-based global hybrid+SOC single point with band energies (28 atoms, 12 k-points, bands at 3 k-points): 3.2 min on 32 vCPUs (AMD EPYC)."]}}